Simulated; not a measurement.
{"property": "core-level binding energies and their shifts (XPS)", "surface": "bare monoclinic HfO₂(001)", "species": "XeF2 (xenon difluoride), adsorbed whole. 1 of its F is bonded to 1 Hf of the surface.", "structure_from": "r²SCAN+rVV10 in our DFT code relaxed it, after a search with a learned potential. It's the lowest structure found in which the adsorbate stays whole, but the search also met a lower product of a reaction. In that functional it lies at -0.94 eV from the clean slab and the free adsorbate.", "series": ["Core levels after adsorption of fluorinating gases on bare monoclinic HfO₂(001), changing the gas", "Core levels after adsorption of XeF2 on monoclinic HfO₂(001), changing how the surface is ended"], "slab": "The slab was cut from the bulk crystal, with 4 trilayers, of which the lowest is held. Its back is bare and relaxed. Here its cell has 64 O, 32 Hf, Xe and 2 F in all, on 1.06 nm², which makes 0.95 of the added species per nm². The clean face is metastable, as a rearranged form of a slab of 96 atoms lies about 0.4 eV lower in r²SCAN+rVV10.", "definition": "A binding energy is the energy that takes one electron out of that atom's core shell, with the other electrons relaxed and the nuclei held, as in the main line of an X-ray photoelectron spectrum (XPS). It counts from the clean face's vacuum level, with the substrate's own lines held where they are on the clean face, as spectra are aligned in practice. A measured spectrum counts from the sample's Fermi level, and so lies several eV lower, so it's the distances between the lines here, the substrate's included, that compare with one. A shift is this line less the other, so that a positive one is a higher binding energy. Its initial-state part is the change in the depth of the shell's Kohn–Sham level without a hole, and its final-state part is the rest, which is negative where the hole is better screened. Satellites, multiplets and vibrations are left out.", "method": "Plane-wave PAW DFT in VASP 6.6.1, in r²SCAN, HSE06 and PBEsol, all on that one structure, with a cutoff of 450 eV, real-space projectors, Gaussian smearing of 0.05 eV, the Γ point, and the Coulomb kernel cut off across the vacuum. The PAW files are O, Hf_sv_GW, Xe_GW and F. Each energy is the difference of two self-consistent total energies, with and without the hole (ΔSCF). The hole is spherical and has no spin, and the rest of the core is frozen. The runs have no spin. The electron leaves the slab. Our own classical correction turns the thin slab, with a hole in every cell, into a thick solid with one hole. It treats the hole as a charge in a layered dielectric (after Komsa and Pasquarello, Phys. Rev. Lett. 110, 095505, 2013), whose permittivity is the slab's own answer to a field in r²SCAN. With a hole the bands' fillings are held, with few or no empty bands, so VASP's warnings of too few bands and of their order are expected. The energy is minimised until a step gains under 3 meV, or for at most 16 steps (twice, if those still gain over 30), in PBEsol from the ground state's orbitals, and then in each other functional from the last one's. That aims at the state which grows out of the ground state, though where the hole pulls an empty level down, electrons can drift into it. Charges are Bader's, from critic2, and count the hole's own. They're only a rough guide to a shift, since a hole makes its atom's basin swell, and the border between two atoms of one element moves easily. So a species' gain of Bader electrons overstates what the hole draws from the slab, most of all where its atom is bonded to the surface. A bond here is a distance within about 0.4 Å of the sum of two covalent radii.", "scale": "The calculation gives only differences, so each functional is made to match one measured line of each element, which no shift depends on: F 1s at 694.31 eV in HF gas (as given by Beach, 1985); Xe 3d5/2 at 676.7 eV in Xe gas (as given by Schippers et al., 2014); Hf 4f7/2 at 14.2 eV from the Fermi level in hafnium (as given by the X-Ray Data Booklet), with HSE06 made to match r²SCAN on HfCl4 gas instead; O 1s at 539.9 eV in H2O gas (as given by Ozaki et al., 2016). ", "known_errors": "Our lab check was on OH, water and small molecules on oxides, half of them on TiO₂. r²SCAN missed 14 measured shifts between two lines of one element in one sample by 0.30 eV on average, or 11% of their mean size (HSE06 by 0.31 eV and PBEsol by 0.29 eV), and by 1.1 at most, and had the right sign in 14 of the 14 of 0.2 eV or more. It missed 4 distances between lines of unlike elements by 0.34 eV on average, or 0.16% (HSE06 by 0.26 eV and PBEsol by 0.53 eV), and by 0.5 at most. That met our own marks. It had no case like this one, with such a species on this sort of substrate, so these values' errors may be larger. A transition metal's own line in a compound is less sure: r²SCAN missed 6 measured shifts of Ti, Cr, Fe and Co between gases by 0.45 eV on average, or 18% (HSE06 by 0.30 eV). The scale of Hf is set in a metallic crystal, and carries over to other materials less well. On such scales r²SCAN's binding energies of gases were off from measurements by -0.1 to +0.1 eV for Sn, -1.2 to -0.3 eV for Ti, -1.1 to -0.3 eV for Cr, +0.3 to +0.4 eV for Fe and +0.2 to +0.9 eV for Co (at most 0.3%), and no other element was tested. A distance between such a line and another element's has that error too, and shifts between like compounds should be surer. On the molecules by which we chose the PAW files, r²SCAN's shifts differed on average from those of all-electron PySCF, whose whole core relaxes, by 0.03 eV for F (3%; 8 molecules; 0.01 eV in the final-state part alone), 0.04 eV for Xe (1%; 2 molecules; 0.05 eV in the final-state part alone), 0.04 eV for Hf (2%; 3 molecules; 0.25 eV in the final-state part alone) and 0.03 eV for O (2%; 8 molecules; 0.05 eV in the final-state part alone). In tests on a few insulators and semiconductors, a line moved by 0.03 eV on average and 0.16 at most with the holes twice as far apart, at the same coverage (21 holes, in PBEsol); by 0.03 eV on average and 0.10 at most with a thicker slab (9 holes, in PBEsol); by 0.01 eV on average and 0.08 at most with a finer k-mesh (15 holes, in PBEsol); by 0.03 eV on average and 0.13 at most with a cutoff of 600 eV and exact projectors (9 holes, in r²SCAN). Between our thin slabs of one compound, the distance of the substrate's own lines from each other varies by up to about 0.4 eV (0.7 in SrTiO₃). No shift of a surface species from a free molecule was checked against measurements, and such a one also has the error of the face's vacuum level. The lines are for this coverage, and include the field of the species in the other cells. In three PBEsol tests outside metals, a quarter of the coverage moved a line by 0.14 to 0.37 eV, or 14 to 27% of the species' change to the vacuum level. A line also depends on its structure: bonds 0.02 Å shorter moved one molecule's Hf 4f by 0.22 eV.", "substrate": {"about": "Its own lines are of a hole on one atom near the clean slab's middle, which is only 5 Å under its outermost atoms, moved by their initial-state shifts to the mean of that element's atoms there.", "binding_energy_eV": {"Hf 4f7/2": {"r²SCAN": 22.11, "HSE06": 22.1, "PBEsol": 21.76}, "O 1s": {"r²SCAN": 536.05, "HSE06": 536.04, "PBEsol": 536.18}}, "standard_deviation_of_those_atoms'_levels_in_r²SCAN_eV": {"Hf": 0.02, "O": 0.19}, "electronic_permittivity_in_the_slab's_middle_in_r²SCAN": 4.2, "change_of_the_vacuum_level_from_the_clean_face's_in_r²SCAN_eV": -0.45}, "lines": [{"line": "F 1s", "atom": "F1", "which_is": "F in XeF2, bonded to Xe, and to Hf of the surface", "atoms_like_it_with_itself": 1, "bond_lengths_ang": {"Xe": [2.11], "surface Hf": [2.22]}, "height_over_the_clean_face's_outermost_heavy_atom_ang": 1.2, "doubt": "Its energy was slow to settle, probably as electrons drifted into a level that the hole pulls down. So every functional's value may include some or all of that transfer, and a measured line may be split, or lie higher. ", "binding_energy_eV": {"r²SCAN": 691.1, "HSE06": 691.11, "PBEsol": 691.09}, "shifts": [{"from": "free XeF2's F bonded to Xe", "eV": {"r²SCAN": -0.24, "HSE06": -0.11, "PBEsol": -0.37}, "initial-state_part_in_r²SCAN_eV": 1.44, "final-state_part_in_r²SCAN_eV": -1.68}], "in_r²SCAN": {"bader_charge_without_and_with_the_hole_e": [-0.66, -0.02], "species'_gain_of_bader_electrons_with_the_hole": 0.25, "correction_for_the_hole's_images_already_included_eV": 3.27}}, {"line": "Xe 3d5/2", "atom": "Xe2", "which_is": "Xe in XeF2, bonded to 2 F", "atoms_like_it_with_itself": 1, "bond_lengths_ang": {"F": [1.97, 2.11]}, "height_over_the_clean_face's_outermost_heavy_atom_ang": 2.5, "rerun": "So r²SCAN and HSE06 were run again from r²SCAN's own ground state, which stops sooner, with less of that transfer, and those are the values here. Where a transfer is real, the first value may be the better one. PBEsol's correction for the images takes the new dipole too. At first r²SCAN gave 677.71 eV.", "doubt": "Its energy was slow to settle, probably as electrons drifted into a level that the hole pulls down. So every functional's value may include some or all of that transfer, and a measured line may be split, or lie higher. ", "binding_energy_eV": {"r²SCAN": 678.01, "HSE06": 678.51, "PBEsol": 677.7}, "shifts": [{"from": "free XeF2's Xe bonded to 2 F", "eV": {"r²SCAN": -1.61, "HSE06": -1.32, "PBEsol": -1.78}, "initial-state_part_in_r²SCAN_eV": 0.79, "final-state_part_in_r²SCAN_eV": -2.4}], "in_r²SCAN": {"bader_charge_without_and_with_the_hole_e": [1.21, 1.46], "species'_gain_of_bader_electrons_with_the_hole": 0.56, "correction_for_the_hole's_images_already_included_eV": 3.25}}, {"line": "F 1s", "atom": "F3", "which_is": "F in XeF2, bonded to Xe", "atoms_like_it_with_itself": 1, "bond_lengths_ang": {"Xe": [1.97]}, "height_over_the_clean_face's_outermost_heavy_atom_ang": 3.8, "rerun": "So r²SCAN and HSE06 were run again from r²SCAN's own ground state, which stops sooner, with less of that transfer, and those are the values here. Where a transfer is real, the first value may be the better one. PBEsol's correction for the images takes the new dipole too. At first r²SCAN gave 690.10 eV.", "doubt": "Its energy was slow to settle, probably as electrons drifted into a level that the hole pulls down. So every functional's value may include some or all of that transfer, and a measured line may be split, or lie higher. ", "binding_energy_eV": {"r²SCAN": 690.55, "HSE06": 690.69, "PBEsol": 690.44}, "shifts": [{"from": "free XeF2's F bonded to Xe", "eV": {"r²SCAN": -0.79, "HSE06": -0.53, "PBEsol": -1.02}, "initial-state_part_in_r²SCAN_eV": 1.3, "final-state_part_in_r²SCAN_eV": -2.09}], "in_r²SCAN": {"bader_charge_without_and_with_the_hole_e": [-0.56, 0.04], "species'_gain_of_bader_electrons_with_the_hole": 0.51, "correction_for_the_hole's_images_already_included_eV": 3.41}}, {"line": "Hf 4f7/2", "atom": "Hf4", "which_is": "surface Hf bonded to 5 O, and to F of the species", "atoms_like_it_with_itself": 1, "bond_lengths_ang": {"O": [1.95, 2.0, 2.08, 2.15, 2.39], "species F": [2.22]}, "height_over_the_clean_face's_outermost_heavy_atom_ang": -0.8, "binding_energy_eV": {"r²SCAN": 22.28, "HSE06": 22.28, "PBEsol": 21.93}, "shifts": [{"from": "the substrate's own line", "eV": {"r²SCAN": 0.16, "HSE06": 0.18, "PBEsol": 0.17}, "initial-state_part_in_r²SCAN_eV": 0.02, "final-state_part_in_r²SCAN_eV": 0.14}], "in_r²SCAN": {"bader_charge_without_and_with_the_hole_e": [2.62, 2.76], "correction_for_the_hole's_images_already_included_eV": 2.96}}], "agreement_of_the_functionals": {"shifts_whose_sign_they_agree_on": 4, "shifts_whose_sign_they_disagree_on": 0, "their_mean_span": "0.31 eV, or 44% of the shifts' mean size"}, "clean_face's_top_atoms'_binding_energies_in_r²SCAN_eV": ["Hf bonded to 5 O, 0.9 Å deep: 22.14", "Hf bonded to 6 O, 1.1 Å deep: 21.97"], "structure": {"about": "In Å, with z along the outward normal. The atoms with lines are numbered, and the rest of the species and the slab's nearest atoms follow.", "cell_ang": [[10.179, 0.0, 0.0], [0.0, 10.368, 0.0], [0.0, 0.0, 24.0]], "atoms": ["F1 0.00 0.00 0.00", "Xe2 1.45 -0.86 1.26", "F3 2.74 -1.55 2.58", "Hf4 -0.74 -0.56 -2.01", "O 0.46 0.69 -2.90", "O -2.12 0.68 -1.27", "O -1.58 -2.08 -3.16", "O 0.83 -1.94 -1.53", "O -1.92 0.44 -3.83", "O 3.04 0.65 -1.23", "Hf -0.44 1.54 -4.71", "O 1.18 -2.45 -4.26", "Hf -3.18 1.97 -2.37", "Hf -3.16 -3.19 -2.34"]}, "run_times": ["the ground state of a slab in VASP, in PBEsol and then r²SCAN and then HSE06, with its answer to a field (99 atoms): 2,108 s on 16 vCPUs (AMD EPYC).", "a core hole of a slab in VASP, in PBEsol and then r²SCAN and then HSE06, 4 runs (99 atoms): 1,383 to 1,662 s each on 16 vCPUs (AMD EPYC, Intel Xeon).", "a core hole of a slab in VASP, in r²SCAN and then HSE06, 2 runs (99 atoms): 1,217 to 1,439 s each on 16 vCPUs (Intel Xeon)."]}